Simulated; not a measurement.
{"formula": "ScPdSi2", "space_group": "Cmcm", "property": "optical response and colour of a metal", "method": {"name": "r²SCAN", "program": "dft", "known_error": "In our tests on 21 metals, its reflectance near 633 nm missed the measured one by 4 percentage points in the median, but by 19 to 28 in copper, TiN and AuAl₂, and in an earlier test by 38 in VN."}, "notes": ["The spectrum is that of independent particles, without local fields or spin–orbit coupling. The free electrons' damping isn't calculated, but taken as 0.1 eV. The transitions between bands are smeared by 0.1 eV, and their lifetimes, which would smooth peaks and dips, are left out.", "A reflectance is a flat surface's at normal incidence, and the colour is that of its mirror reflection in daylight. They and ε are means over polarisations. The film is free-standing and has that mean ε, and the sunlight is AM1.5G. The sphere is far smaller than the wavelength, and a value for a range is a mean over photon energy.", "The lowest plasmon is taken as the first energy at which ε₁ rises through zero with an ε₂ under 2, or under 5 if that zero is sharp. The strongest peak of energy loss can lie far higher. Over 8 eV ε₁ often grazes zero, so the plasmon can be many eV wide, and another zero could have counted. Its energy hasn't been tested against measurement."], "values": {"unscreened_plasma_energy_of_free_electrons_eV": 4.38, "least_unscreened_plasma_energy_over_polarisations_eV": 2.7, "polarisation_of_plasmon_and_onset": "along a", "lowest_plasmon_eV": 17.53, "interband_onset_eV": null, "reflectance_percent": {"450 nm": 49, "550 nm": 49, "633 nm": 52, "650 nm": 53}, "permittivity_at_633_nm": {"ε1": 1.1, "ε2": 17}, "interband_ε2": {"0.5 eV": 30, "0.75 eV": 23, "1 eV": 24, "1.25 eV": 26, "1.5 eV": 21, "2 eV": 16, "3 eV": 15, "5 eV": 8.0}, "colour_CIELAB": {"L*": 76, "a*": 1, "b*": 1, "C*": 1}, "sunlight_absorbed_by_an_opaque_piece_percent": 45, "daylight_through_a_10_nm_film_percent": 27, "width_of_hyperbolic_range_eV": 0.0, "absorption_of_a_small_sphere_in_water_um2_per_um3": {"400 to 700 nm": 15, "700 to 1350 nm": 5.8}, "mean_interband_ε2_from_800_to_2500_nm": 24}, "structure": {"cell": {"a": 3.784, "b": 18.208, "c": 3.813}, "sites": [["Sc", "4c", 0, 0.0873, 0.25], ["Pd", "4c", 0, 0.3344, 0.25], ["Si", "4c", 0, 0.4631, 0.25], ["Si", "4c", 0, 0.7498, 0.25]], "relaxed_in": "r²SCAN", "starting_structure": "a calculated one from the Open Quantum Materials Database"}, "ground_state": {"method": "r²SCAN", "program": "dft", "energy_above_hull_meV_per_atom": 69, "magnetic_order": "none"}, "notes_on_the_results": {"notes": ["The free electrons' plasma energy is 4.38 eV (5.2 along a, 2.7 along b and 4.8 along c). The plasmon is given for light polarised along a, where the crystal conducts best. That polarisation's ε₁ first rises through zero at 1.16 eV, but with an ε₂ of 20 that is too damped to count as a plasmon. The lowest zero that is sharp, or has little loss, is the plasmon at 17.53 eV.", "For light polarised along a, the ε₂ of the transitions between bands is already over 1 at 0.3 eV, the lowest energy that is looked at, so no onset is given. A clear window, in which it stays under 1 just above the plasmon, is looked for only where the plasmon lies under 5 eV.", "At 633 nm, by axis, ε is −2.8 + 15i along a, 9.5 + 18i along b and −3.3 + 19i along c. Depending on the polarisation, it reflects 53% along a, 47% along b and 56% along c, a contrast of 10 points by the unrounded values.", "The absorption of a small sphere of it in water has no strong, clear peak between 0.5 and 5 eV, but rises to 53 μm² per μm³ by 5 eV. The sphere's plasmon needs ε₁ near −3.5 and a small ε₂.", "From 1.17 eV to 3.18 eV, ε₁ is negative for one polarisation and positive for another, and that is the widest of several such stretches. But to count as hyperbolic it has to be larger in size than ε₂ in both, and no such range is 0.05 eV wide. Within that stretch it comes nearest at 1.88 eV, where ε is −3.5 + 17i along a, 9.4 + 18i along b and −3.1 + 21i along c."]}, "run_times": {"this_property": ["r²SCAN single point with independent-particle optics (8 atoms, 480 k-points, 240-point k-mesh for the optics, 98 bands, k·p interpolation between the k-points): 61 s on 4 vCPUs (AMD EPYC)."]}}